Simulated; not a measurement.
{"formula": "ErGa3", "space_group": "Pm-3m", "property": "optical response and colour of a metal", "method": {"name": "r²SCAN", "program": "our DFT code", "known_error": "In our tests on 21 metals, its reflectance near 633 nm missed the measured one by 4 percentage points in the median, but by 19 to 28 in copper, TiN and AuAl₂, and in an earlier test by 38 in VN."}, "notes": ["The spectrum is that of independent particles, without local fields or spin–orbit coupling. The free electrons' damping isn't calculated, but taken as 0.1 eV. The transitions between bands are smeared by 0.1 eV, and their lifetimes, which would smooth peaks and dips, are left out.", "A reflectance is a flat surface's at normal incidence, and the colour is that of its mirror reflection in daylight. They and ε are means over polarisations. The film is free-standing and has that mean ε, and the sunlight is AM1.5G. The sphere is far smaller than the wavelength, and a value for a range is a mean over photon energy.", "The 4f electrons of Er are held in the core, so every transition from or to them is missing.", "The lowest plasmon is taken as the first energy at which ε₁ rises through zero with an ε₂ under 2, or under 5 if that zero is sharp. The strongest peak of energy loss can lie far higher. Over 8 eV ε₁ often grazes zero, so the plasmon can be many eV wide, and another zero could have counted. Its energy hasn't been tested against measurement.", "The remaining notes are on the crystal's structure and ground state.", "A real form can lie above another if it is made at high pressure or temperature. DFT can also misrank two forms, as r²SCAN puts rutile above anatase, and hcp Co above bcc.", "Er is calculated as trivalent, with its 4f electrons held in the core, so their moment and levels are left out. Its PAW file is pslibrary's, regenerated with an added f projector that was set by agreement with VASP."], "caution": "The crystal's structure or ground state is in some doubt; see the notes after the results.", "structure": {"cell": {"a": 4.204}, "sites": [["Er", "1a", 0, 0, 0], ["Ga", "3c", 0, 0.5, 0.5]], "relaxed_in": "r²SCAN", "starting_structure": "a measured one from the Crystallography Open Database"}, "values": {"unscreened_plasma_energy_of_free_electrons_eV": 7.32, "lowest_plasmon_eV": 14.43, "interband_onset_eV": null, "reflectance_percent": {"450 nm": 72, "550 nm": 71, "633 nm": 69, "650 nm": 69}, "permittivity_at_633_nm": {"ε1": -13, "ε2": 35}, "interband_ε2": {"0.5 eV": 61, "0.75 eV": 25, "1 eV": 17, "1.25 eV": 31, "1.5 eV": 43, "2 eV": 33, "3 eV": 14, "5 eV": 6.3}, "plasmonic_quality_−ε1/ε2_at_633_nm": 0.37, "colour_CIELAB": {"L*": 87, "a*": -2, "b*": -1, "C*": 2}, "sunlight_absorbed_by_an_opaque_piece_percent": 28, "daylight_through_a_10_nm_film_percent": 11, "absorption_of_a_small_sphere_in_water_um2_per_um3": {"400 to 700 nm": 9.2, "700 to 1350 nm": 3.7}, "mean_interband_ε2_from_800_to_2500_nm": 32}, "ground_state": {"method": "r²SCAN", "program": "our DFT code", "energy_above_hull_meV_per_atom": 16, "magnetic_order_without_4f_moments": "none"}, "notes_on_the_results": {"notes": ["The mean ε₁ first rises through zero at 1.27 eV, but with an ε₂ of 35 that is too damped to count as a plasmon. The lowest zero that is sharp, or has little loss, is the plasmon at 14.43 eV.", "Up to 8 eV, the mean ε₂ of the transitions between bands has local peaks of 43 at 1.5 eV and 7.6 at 5.6 eV. It is already over 1 at 0.3 eV, the lowest energy that is looked at, so no onset is given. A clear window, in which it stays under 1 just above the plasmon, is looked for only where the plasmon lies under 5 eV.", "The absorption of a small sphere of it in water has no strong, clear peak between 0.5 and 5 eV, but rises to 85 μm² per μm³ by 5 eV. The sphere's plasmon needs ε₁ near −3.5 and a small ε₂.", "The remaining notes are on the crystal's structure and ground state.", "The crystal lies 16 meV per atom above another structure of this formula, one built by analogy with a form of DyGa₃, in space group P6_3/mmc."]}, "run_times": {"this_property": ["Our DFT code, r²SCAN single point with independent-particle optics (4 atoms, 864 k-points, 28 empty bands): 81 s on 4 vCPUs (AMD EPYC)."]}}